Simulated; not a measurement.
{"formula": "Hf5Fe4Zn", "space_group": "P4/mmm", "property": "magnetic ordering temperature, exchange couplings and magnons", "method": {"name": "r²SCAN linear response, with a classical Monte Carlo", "program": "The DFT code and UppASD 6.0.2"}, "notes": ["The spins are turned slightly, with all the electrons free to relax, and the energy is mapped on E = −Σ J e·e over pairs of unit vectors, so a positive J favours parallel spins.", "The Curie–Weiss temperature is much rougher than an ordering temperature, and can have the wrong sign where couplings compete.", "A coupling's neighbours are the number of such pairs that an atom of its first site has, on average.", "An element's sites are numbered as they come in the structure.", "The values leave out spin–orbit coupling.", "The remaining notes are on the crystal's structure and ground state.", "r²SCAN puts the magnetic metals Cr, Fe and Co too low in energy beside many of their compounds, so one that has been made can seem unstable, most of all where that element is among its competing phases.", "r²SCAN can give a metal moments that are too large, or that the real one lacks, and can choose the wrong order."], "caution": "Some of these results are doubtful; see the notes after them.", "values": {"neel_temperature_K": 378, "mean_field_temperature_K": 541, "curie_weiss_temperature_K": 384, "model_keeps_the_order": true, "magnon_bandwidth_meV": 363, "fastest_magnon_speed_km_per_s": 29, "mean_spins_by_hirshfeld_partitioning_μB": {"Fe1": 1.09, "Fe2": 1.2}, "chief_couplings": [{"pair": "Fe1–Fe1", "distance_Å": 3.11, "neighbours": 1, "spins": "opposed", "J_meV": 6.4}, {"pair": "Fe1–Fe1", "distance_Å": 3.17, "neighbours": 4, "spins": "parallel", "J_meV": 17.7}, {"pair": "Fe1–Fe1", "distance_Å": 5.46, "neighbours": 4, "spins": "opposed", "J_meV": -3.1}, {"pair": "Fe1–Fe1", "distance_Å": 6.35, "neighbours": 4, "spins": "parallel", "J_meV": 9.3}, {"pair": "Fe1–Fe2", "distance_Å": 3.14, "neighbours": 1, "spins": "opposed", "J_meV": 11.0}, {"pair": "Fe1–Fe2", "distance_Å": 5.48, "neighbours": 4, "spins": "opposed", "J_meV": -3.5}, {"pair": "Fe2–Fe2", "distance_Å": 3.17, "neighbours": 4, "spins": "parallel", "J_meV": 23.6}, {"pair": "Fe2–Fe2", "distance_Å": 6.35, "neighbours": 4, "spins": "parallel", "J_meV": 8.1}, {"pair": "Fe2–Fe2", "distance_Å": 9.61, "neighbours": 8, "spins": "opposed", "J_meV": -0.25}]}, "structure": {"cell": {"a": 3.173, "c": 15.88}, "sites": [["Hf", "1a", 0, 0, 0], ["Hf", "2g", 0, 0, 0.1948], ["Hf", "2g", 0, 0, 0.3893], ["Fe", "2h", 0.5, 0.5, 0.098], ["Fe", "2h", 0.5, 0.5, 0.2959], ["Zn", "1d", 0.5, 0.5, 0.5]], "relaxed_in": "r²SCAN", "starting_structure": "a calculated one from the Alexandria database"}, "ground_state": {"method": "r²SCAN", "program": "dft", "energy_above_hull_meV_per_atom": 59, "magnetic_order": "antiferromagnetic"}, "notes_on_the_results": {"notes": ["In this calculation it is a metal. The moment on Hf3 (0.28 μB) counts as induced, and not as a spin. Induced moments are by Hirshfeld's partitioning. The spins of Fe1 and Fe2 are given the atoms' own moments, by Hirshfeld's partitioning, since the DFT code's figure for the moment that turns with each is much smaller, or of the other sign. The magnons depend on that choice, and are rough.", "All of one atom's couplings add up to: Fe1 +127, Fe2 +142 meV. In such a sum each counts as positive where it favours this order. The model fades them out between 12 and 24 Å, and each sum is of the faded ones, though the chief couplings are given whole. In the model, parallel spins lie 19 meV per spin above this order, with the structure held.", "In the model this order is stable against every small turn, so no spiral, canting or other order lies lower.", "In one direction its order has next to no stiffness, since its layers or chains are hardly coupled or since couplings cancel, and a lone layer or chain of such spins never quite orders. So the Monte Carlo's figure is only an estimate: the temperature at which the order spreads across the finite sample that was simulated, or across one of its layers. Whether and where the real crystal orders would depend on its anisotropy and on quantum fluctuations, which are left out.", "The magnons are from linear spin-wave theory without anisotropy. The long waves' speed in the slowest direction couldn't be settled. The higher magnons would be broadened by the electrons' spin flips. The model holds these small moments at a fixed size, so its magnons may be far off.", "The response is on a k-mesh of 648 points, with a smearing of 0.1 eV.", "A metal's distant couplings converge slowly. In our test on 142 metals of up to 16 atoms, by the force theorem, a k-mesh 1.5 times as fine, with the couplings faded out by 36 Å, changed the mean-field temperature by a median 1%. It changed those stiffnesses and magnon speeds that we would give as values by a median 3%, and one in ten by over 14%, and it reversed the order's stability against small turns in 9 of the metals."]}, "run_times": {"this_property": ["r²SCAN single point (10 atoms, 98 k-points, spin-polarised, light settings): 18 s on 4 vCPUs (AMD EPYC).", "r²SCAN single point with exchange couplings (10 atoms, 648 k-points, spin-polarised): 32 min on 16 vCPUs (Intel Xeon).", "UppASD, classical Heisenberg Monte Carlo temperature scan with the model's ground state and spin waves (4 spins and 2,942 couplings per cell, supercells of some thousands of spins): 10 min on 4 vCPUs (Intel Xeon).", "Together these used 9.2 vCPU-hours."]}}